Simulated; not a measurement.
{"formula": "K4BaSi3O9", "space_group": "Ama2", "property": "lattice thermal conductivity", "of": {"temperature_K": 300}, "method": {"name": "the phonons' Boltzmann equation with three-phonon, four-phonon and isotope scattering, and wave-like tunnelling between branches, on forces from r²SCAN", "program": "The DFT code, phono3py 4.13 and FourPhonon 1.3, with our own scripts for the force constants", "known_error": "In our tests near 300 K, some in PBEsol, crystals that were too anharmonic for this method or had imaginary modes came out at 0.3 to 4 times the measured value."}, "notes": ["The crystal is taken as perfectly ordered, and any mixing of its elements on one kind of site, as in a solid solution, would usually lower the conductivity, and greatly if their masses differ widely.", "An element's sites are numbered in the order in which the structure lists them.", "Wavevectors q are in the reciprocal axes of the conventional cell.", "The remaining notes are on the crystal's structure and ground state.", "The gap in r²SCAN is typically 20 to 30% too narrow, by our tests."], "caution": "Some of these results are doubtful; see the notes after them.", "values": {"conductivity_W_per_m_K": null}, "structure": {"cell": {"a": 11.141, "b": 8.117, "c": 11.974}, "sites": [["K", "4a", 0, 0, 0], ["K", "4a", 0, 0, 0.4725], ["K", "4b", 0.25, 0.0496, 0.6876], ["K", "4b", 0.25, 0.2422, 0.9696], ["Ba", "4b", 0.25, 0.0033, 0.2255], ["Si", "4b", 0.25, 0.2725, 0.4274], ["Si", "8c", 0.0266, 0.3028, 0.246], ["O", "4a", 0, 0, 0.7172], ["O", "4b", 0.25, 0.0814, 0.4619], ["O", "4b", 0.25, 0.4079, 0.5235], ["O", "8c", 0.0856, 0.2248, 0.1362], ["O", "8c", 0.0923, 0.2782, 0.7971], ["O", "8c", 0.132, 0.3065, 0.3452]], "relaxed_in": "r²SCAN", "starting_structure": "a calculated one from the Materials Project"}, "ground_state": {"method": "r²SCAN", "program": "dft", "energy_above_hull_meV_per_atom": 0, "magnetic_order": "none"}, "notes_on_the_results": {"notes": ["The conductivity isn't settled, since the calculation gives its phonons a mean width of 15.2% of their frequencies, counting none as over 100%, which is too wide for the method, whose limit is 8%. That width may be the method's error, since the crystal has stiff bonds, with phonons up to 1083 cm⁻¹, and where such bonds swing, as in a molecular ion, this method can overstate four-phonon scattering. Without four-phonon scattering, whose calculated rates are unsure once they are so high, the mean width would be 7.0%. The fitted force constants give no imaginary phonon.", "The solution itself came to 0.70 W/(m K), as a mean over directions. That and the figures below may be far off, and count as no values. In our tests, crystals that were too anharmonic mostly came out at 0.4 to 0.9 times their measured conductivities, but CuI at 4 times. The force constants were fitted to the forces in 70 randomly displaced supercells, with Born charges found by perturbation theory with r²SCAN.", "By direction, the solution came to 0.94 W/(m K) along a, 0.58 along b and 0.58 along c.", "The heat capacity is 1.95 MJ/(m³ K). In displacements as large as classical thermal motion's, the cubic forces are 16% of the harmonic ones. The strongest bonds set that figure, which says little of a loosely held atom. Over all the modes, most of which carry little heat, the phonons' widths are on average 15.2% of their frequencies, and would be 7.0% without four-phonon scattering. Four-phonon collisions make 35% of the scattering of those that carry the heat.", "Half of the heat is carried by phonons below 202 cm⁻¹, and nine tenths below 618, in a spectrum that reaches 1083 and whose widest gap runs from 693 to 892. Half is carried by free paths of over 0.77 nm, in modes that hold 5.5% of the heat capacity. Half is carried by phonons that are faster than 1.3 km/s, and half by those that live longer than 0.63 ps. These medians follow whichever modes still carry the heat, so more scattering can raise them.", "By frequency, in steps of 100 cm⁻¹ from zero, the shares of the heat are 37, 13, 5, 7, 16, 9 and 12%, with 2% above 700. By branch, counted from the lowest at each wavevector, the first 6 carry 4, 6, 10, 3, 3 and 4%, and the other 96 together 71%.", "These are the 8 modes with the largest shares of the heat on this mesh of 150 wavevectors, each with its number of equivalent wavevectors, its frequency, speed and lifetime, and their joint share: branch 2 at q = (1/5, 0, 0), ×2, 21 cm⁻¹, 3.4 km/s, 2.6 ps, 2.2%; branch 3 at q = (1/5, 1/5, 0), ×4, 33 cm⁻¹, 2.8 km/s, 1.4 ps, 2.0%; branch 1 at q = (0, 0, 1/3), ×2, 27 cm⁻¹, 2.5 km/s, 2.4 ps, 1.9%; branch 5 at q = (0, 1/5, 0), ×2, 46 cm⁻¹, 5.2 km/s, 0.63 ps, 1.9%; branch 3 at q = (1/5, 1/5, 1/3), ×8, 43 cm⁻¹, 2.5 km/s, 0.88 ps, 1.8%; branch 6 at q = (1/5, 0, 1/3), ×4, 62 cm⁻¹, 2.7 km/s, 0.93 ps, 1.3%; branch 3 at q = (0, 1/5, 1/3), ×4, 39 cm⁻¹, 2.6 km/s, 0.91 ps, 1.2%; branch 4 at q = (1/5, 0, 0), ×2, 35 cm⁻¹, 4.7 km/s, 0.72 ps, 1.1%. The modes nearest Γ also stand for the longer waves that the mesh misses, so their shares, and those of the lowest frequencies, depend on the mesh. The four-phonon rates are sampled at random, so the lifetime and share of a mode that is scattered mostly that way can be far off.", "It would be 25% higher without four-phonon scattering, the same with one isotope of each element, and the same by relaxation times, which treat every collision as resisting the flow. Tunnelling between modes gives 75% of it, or 0.52 W/(m K), which is left out of the shares of the heat above. In grains of 100 nm, whose walls scatter every phonon, it is 0.70 W/(m K), or 100% as much. That includes 0.52 W/(m K) of tunnelling, which was calculated again with the walls' scattering added to the modes' widths. Of the heat in those grains, tunnelling aside, half is carried below 208 cm⁻¹ and nine tenths below 618, and the lowest three branches carry 20%. With tunnelling, the conductivity within such a grain is 0.94 W/(m K) along a, 0.58 along b and 0.58 along c. Tunnelling isn't calculated again for the mean values without four-phonon scattering and with one isotope of each element, but is held at 0.52 W/(m K).", "By the fitted force constants, the lowest optical mode at Γ is 22 cm⁻¹, with 44% of its kinetic energy on O (25% on O6), 34% on Ba and 20% on K (17% on K1); and the lowest mode of the waves that double the cell, at q = (0, 1/2, 1/2), is 18 cm⁻¹, with 45% of its kinetic energy on O (24% on O6 and 11% on O5), 36% on Ba and 15% on K (10% on K1). Under 40 cm⁻¹ the fit can be off by tens of cm⁻¹, and can hide a weak instability. A mode can be low because its atoms are heavy, so these shares needn't show which atom is held most loosely.", "At 300 K its phonons are strongly damped. Heat then also shifts their frequencies, which is left out, and can change the value by a third or more. The widths and the four-phonon share may be too high, and the conductivity too low, since the crystal has stiff bonds, with phonons up to 1083 cm⁻¹, and where such bonds swing, as in a molecular ion, this method can overstate four-phonon scattering.", "In its harmonic spectrum, by frozen waves, a mode at Γ or on the zone's boundary is too soft, beside the calculation's noise, to be sure of its frequency or that it's real."]}, "run_times": {"this_property": ["Drawing of randomly displaced supercells: 3 s on 4 vCPUs (AMD EPYC).", "r²SCAN single point, 72 runs: from 9 s (136 atoms, 1 k-point) to 52 s (170 atoms, 4 k-points) on 16 vCPUs (AMD EPYC), summing to 22 min.", "r²SCAN single point, 2 runs (102 atoms, 1 k-point): 21 to 25 s each on 4 vCPUs (AMD EPYC).", "r²SCAN DFPT permittivity and Born charges with their ground state (34 atoms, 18 k-points, further k-points of its own for the field's response): 34 s on 16 vCPUs (AMD EPYC).", "phono3py and FourPhonon, phonon Boltzmann transport with three-phonon scattering and randomly sampled four-phonon processes, after a fit of force constants to given forces (34 atoms, 150 three-phonon q-points): 12 min on 16 vCPUs (AMD EPYC).", "Together these used 9.3 vCPU-hours."]}}